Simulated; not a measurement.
{"material": "amorphous Ga₀.₉Si₀.₁O₁.₅₅ on SiGe", "family": "amorphous insulators on silicon, germanium and other cubic channels", "design": {"channel": "SiGe", "host": "Ga", "guest": "Si", "share": 0.1, "nitrogen": 0}, "what": "one cell of amorphous Ga₀.₉Si₀.₁O₁.₅₅", "formula": "Ga44O76Si5", "method": "Quenched from the melt with the learned potential PET-MAD, which also gave the vibrations, and relaxed with its cell in r²SCAN (our DFT code). The gap with vibrations is from one snapshot, so its difference from the gap at rest is noisy. A gap is at Γ. It passes over one filled level for every 20 anions, and up to as many empty ones that are spread over fewer than ten atoms. The optical permittivity is from r²SCAN in VASP.", "check_against_measurements": {"summary": "This method failed its check, against internal photoemission from one group on 12 channels and photoemission from seven groups on silicon. Between channels, a change in the insulator's conduction edge over the channel's valence edge was 0.68 eV off (root mean square), where 0.5 was allowed and predicting no change gives 0.70. A change of insulator was 0.69 eV off for electrons, against 0.64, and 0.87 for holes, against 0.92. Without silica, both were about twice as far off as predicting no change. Against internal photoemission, the conduction edges of insulators other than silica lay 0.5 eV too low on silicon, on average, and 0.5 eV too high on germanium. Barriers for holes were 0.7 eV too high on average, and Al₂O₃'s and HfO₂'s on silicon 0.9 to 2.3 eV too high. Nine of the alloy channels weren't compared, SiGe among them. The channel's gap, which the barrier for electrons subtracts, is unchecked, as are the density, the permittivity and the bonds.", "properties": {}}, "caveats": ["By our own rule, a cell is partly crystallised if its cations' strongest Bragg peak is over half a perfect crystal's. Glassy ones have 0.15 to 0.4 of it, and some lie between.", "The hybrid's gaps of these glasses can miss those of real films by about 2 eV either way. Silica's is 9.9 eV against a measured 8.9 (Afanas'ev and Stesmans, 2000)."], "quench_ps": 14.7, "partly_crystallised": false, "density_g_cm3": 4.527, "optical_permittivity_zz": 3.149, "gap_ev": {"r2scan": 2.743, "hse06": 3.905, "dielectric_dependent_pbe0": 5.328, "dielectric_dependent_pbe0_with_vibrations": 5.081}, "cations": {"Ga": {"anions_around": 4.386, "median_bond_angstrom": 1.882}, "Si": {"anions_around": 4.0, "median_bond_angstrom": 1.612}}, "largest_force_left_ev_angstrom": 0.032, "structure_from_learned_potential": {"lattice_angstrom": [[11.794, 0.0, 0.0], [0.0, 11.794, 0.0], [0.0, 0.0, 11.794]], "sites_fractional": [["Ga", 0.4184, 0.3752, 0.1257], ["O", 0.2016, 0.6596, 0.0951], ["O", 0.7738, 0.1097, 0.7775], ["O", 0.2826, 0.0332, 0.8129], ["Ga", 0.6226, 0.2551, 0.072], ["O", 0.2114, 0.699, 0.4222], ["O", 0.0941, 0.133, 0.535], ["Ga", 0.579, 0.3572, 0.7885], ["O", 0.7333, 0.5425, 0.2039], ["Si", 0.6492, 0.3045, 0.5285], ["Ga", 0.289, 0.0182, 0.9868], ["O", 0.0852, 0.3897, 0.4277], ["O", 0.3261, 0.462, 0.6774], ["Ga", 0.4134, 0.5843, 0.3959], ["O", 0.1275, 0.6106, 0.6155], ["Ga", 0.376, 0.9988, 0.6969], ["O", 0.6419, 0.2481, 0.9036], ["O", 0.318, 0.0285, 0.1561], ["O", 0.5756, 0.4041, 0.0829], ["O", 0.7765, 0.8247, 0.4354], ["O", 0.1788, 0.9128, 0.9787], ["Ga", 0.4969, 0.7444, 0.6824], ["O", 0.691, 0.3564, 0.6524], ["Si", 0.673, 0.8607, 0.5256], ["O", 0.5289, 0.5235, 0.312], ["Ga", 0.6718, 0.5812, 0.3374], ["O", 0.5305, 0.3571, 0.4878], ["O", 0.9781, 0.9566, 0.3938], ["Ga", 0.6763, 0.9609, 0.1275], ["O", 0.7216, 0.9527, 0.6103], ["Ga", 0.5543, 0.513, 0.9732], ["Ga", 0.0789, 0.7234, 0.5043], ["O", 0.6679, 0.8997, 0.9842], ["Ga", 0.2424, 0.1236, 0.487], ["Ga", 0.9372, 0.9465, 0.079], ["O", 0.7574, 0.3057, 0.1764], ["Ga", 0.0135, 0.2621, 0.4857], ["Ga", 0.4364, 0.285, 0.3899], ["O", 0.3798, 0.6817, 0.2699], ["O", 0.4708, 0.6126, 0.7525], ["Ga", 0.0358, 0.982, 0.5368], ["Ga", 0.8041, 0.2348, 0.3119], ["Ga", 0.8494, 0.3761, 0.6888], ["O", 0.1492, 0.8665, 0.5397], ["O", 0.9863, 0.797, 0.0706], ["Ga", 0.0015, 0.6294, 0.7137], ["O", 0.7469, 0.5745, 0.4669], ["Ga", 0.2724, 0.5493, 0.0182], ["O", 0.1871, 0.0622, 0.3477], ["Ga", 0.9321, 0.7708, 0.9211], ["O", 0.6007, 0.726, 0.2798], ["O", 0.8427, 0.4632, 0.0307], ["O", 0.2768, 0.3973, 0.0532], ["O", 0.3645, 0.8852, 0.3785], ["Si", 0.3779, 0.5238, 0.7926], ["O", 0.8409, 0.3203, 0.834], ["Ga", 0.6561, 0.0729, 0.6767], ["O", 0.2136, 0.2543, 0.7117], ["Ga", 0.0735, 0.1386, 0.2639], ["O", 0.9794, 0.647, 0.3939], ["O", 0.8181, 0.9281, 0.1857], ["O", 0.6135, 0.7529, 0.5791], ["Ga", 0.2184, 0.6744, 0.2617], ["O", 0.9155, 0.2839, 0.5949], ["Ga", 0.1841, 0.1567, 0.8219], ["O", 0.7455, 0.0829, 0.3441], ["Ga", 0.4687, 0.0784, 0.1461], ["Ga", 0.8372, 0.9511, 0.3449], ["O", 0.012, 0.0779, 0.1253], ["O", 0.2768, 0.5736, 0.8679], ["O", 0.4608, 0.2273, 0.0942], ["O", 0.6305, 0.162, 0.5473], ["O", 0.0286, 0.126, 0.8534], ["O", 0.453, 0.4336, 0.8697], ["O", 0.4911, 0.1502, 0.3301], ["O", 0.155, 0.5253, 0.2649], ["O", 0.583, 0.9275, 0.4395], ["O", 0.3911, 0.6659, 0.5331], ["O", 0.3043, 0.482, 0.4396], ["O", 0.5405, 0.9392, 0.2061], ["O", 0.8305, 0.1539, 0.986], ["Si", 0.7729, 0.2106, 0.8762], ["Ga", 0.5098, 0.6321, 0.18], ["O", 0.3095, 0.2667, 0.4874], ["Ga", 0.849, 0.6831, 0.4791], ["Ga", 0.9256, 0.0237, 0.793], ["Ga", 0.6606, 0.7486, 0.9329], ["O", 0.9576, 0.9606, 0.6638], ["O", 0.8925, 0.5167, 0.7489], ["O", 0.5865, 0.6568, 0.0332], ["Ga", 0.5449, 0.9477, 0.8891], ["Ga", 0.6018, 0.0818, 0.4087], ["O", 0.38, 0.8461, 0.6508], ["O", 0.5634, 0.8053, 0.8214], ["O", 0.4832, 0.2694, 0.7058], ["O", 0.4467, 0.003, 0.99], ["O", 0.7384, 0.3138, 0.4262], ["O", 0.7996, 0.6835, 0.9065], ["O", 0.6329, 0.1073, 0.1167], ["O", 0.9161, 0.4271, 0.2508], ["O", 0.9019, 0.929, 0.9197], ["Ga", 0.2649, 0.5604, 0.5671], ["Ga", 0.1787, 0.283, 0.0744], ["O", 0.3665, 0.3606, 0.2738], ["O", 0.5282, 0.0277, 0.7534], ["Ga", 0.3028, 0.8148, 0.5097], ["O", 0.941, 0.7216, 0.5979], ["Ga", 0.2185, 0.3906, 0.3307], ["O", 0.1738, 0.8274, 0.2261], ["Ga", 0.3446, 0.3005, 0.6492], ["Ga", 0.0148, 0.5052, 0.3347], ["Ga", 0.1454, 0.8011, 0.0702], ["Ga", 0.2615, 0.9464, 0.2732], ["O", 0.2231, 0.1653, 0.978], ["O", 0.354, 0.051, 0.5567], ["O", 0.9535, 0.1988, 0.3477], ["O", 0.0365, 0.6958, 0.8441], ["O", 0.0387, 0.3163, 0.0267], ["Ga", 0.9825, 0.1827, 0.9958], ["O", 0.4195, 0.5427, 0.084], ["Si", 0.8128, 0.4401, 0.1611], ["O", 0.6613, 0.4845, 0.857], ["Ga", 0.8124, 0.5159, 0.8912], ["Ga", 0.505, 0.8425, 0.3214], ["O", 0.1633, 0.2643, 0.2317]]}, "structure_after_r2scan": {"lattice_angstrom": [[12.072, -0.171, -0.084], [-0.171, 11.764, 0.036], [-0.084, 0.036, 11.429]], "sites_fractional": [["Ga", 0.419, 0.3753, 0.1181], ["O", 0.2191, 0.672, 0.1003], ["O", 0.7701, 0.1097, 0.7751], ["O", 0.2756, 0.0188, 0.8166], ["Ga", 0.6209, 0.2632, 0.0721], ["O", 0.232, 0.705, 0.4486], ["O", 0.0779, 0.1416, 0.5297], ["Ga", 0.5787, 0.3551, 0.7889], ["O", 0.7428, 0.5513, 0.1974], ["Si", 0.6436, 0.2995, 0.5232], ["Ga", 0.2879, 0.0167, 0.9912], ["O", 0.0902, 0.3965, 0.428], ["O", 0.3221, 0.457, 0.6775], ["Ga", 0.4354, 0.5659, 0.4076], ["O", 0.1327, 0.6065, 0.6234], ["Ga", 0.3747, 0.9901, 0.7051], ["O", 0.6456, 0.2481, 0.9032], ["O", 0.3205, 0.0383, 0.1584], ["O", 0.5728, 0.4115, 0.0803], ["O", 0.7839, 0.8286, 0.4413], ["O", 0.1688, 0.9204, 0.9965], ["Ga", 0.4934, 0.7281, 0.6734], ["O", 0.6873, 0.3529, 0.6494], ["Si", 0.6752, 0.8532, 0.5292], ["O", 0.5413, 0.522, 0.3083], ["Ga", 0.6808, 0.5909, 0.3318], ["O", 0.5285, 0.353, 0.4811], ["O", 0.9759, 0.9789, 0.3714], ["Ga", 0.6733, 0.9666, 0.128], ["O", 0.715, 0.9462, 0.6213], ["Ga", 0.5493, 0.5205, 0.9648], ["Ga", 0.0877, 0.7223, 0.512], ["O", 0.6646, 0.9052, 0.9812], ["Ga", 0.2277, 0.1333, 0.5122], ["Ga", 0.9353, 0.9452, 0.0788], ["O", 0.758, 0.3146, 0.1704], ["Ga", 0.0062, 0.2736, 0.4791], ["Ga", 0.4355, 0.2743, 0.3816], ["O", 0.3967, 0.6853, 0.2837], ["O", 0.458, 0.6167, 0.7804], ["Ga", 0.0278, 0.9874, 0.525], ["Ga", 0.7997, 0.2348, 0.3066], ["Ga", 0.8417, 0.3807, 0.6841], ["O", 0.1355, 0.8746, 0.5332], ["O", 0.9836, 0.7956, 0.0783], ["Ga", 0.0087, 0.6227, 0.7202], ["O", 0.7592, 0.5773, 0.4636], ["Ga", 0.2691, 0.5502, 0.0267], ["O", 0.1846, 0.0635, 0.3578], ["Ga", 0.9313, 0.768, 0.923], ["O", 0.6084, 0.7298, 0.2767], ["O", 0.8511, 0.4707, 0.0243], ["O", 0.2735, 0.3971, 0.0614], ["O", 0.3671, 0.8935, 0.3754], ["Si", 0.3696, 0.5151, 0.8], ["O", 0.84, 0.3211, 0.8324], ["Ga", 0.6503, 0.0688, 0.6765], ["O", 0.2296, 0.2171, 0.6871], ["Ga", 0.0636, 0.1285, 0.276], ["O", 0.9914, 0.6537, 0.3944], ["O", 0.8127, 0.9266, 0.1798], ["O", 0.619, 0.7405, 0.5796], ["Ga", 0.2379, 0.6811, 0.2759], ["O", 0.912, 0.2947, 0.5901], ["Ga", 0.1815, 0.1438, 0.8175], ["O", 0.7434, 0.0804, 0.3412], ["Ga", 0.4716, 0.0805, 0.1491], ["Ga", 0.8328, 0.9521, 0.3405], ["O", 0.0097, 0.0772, 0.1253], ["O", 0.2636, 0.5533, 0.8701], ["O", 0.4637, 0.2286, 0.0888], ["O", 0.6232, 0.1562, 0.5425], ["O", 0.0273, 0.1222, 0.8458], ["O", 0.4491, 0.4243, 0.8717], ["O", 0.4918, 0.1426, 0.3236], ["O", 0.1646, 0.5348, 0.2673], ["O", 0.5843, 0.9175, 0.4416], ["O", 0.4189, 0.6373, 0.5485], ["O", 0.3072, 0.4823, 0.4376], ["O", 0.5422, 0.9411, 0.2109], ["O", 0.8331, 0.1522, 0.9864], ["Si", 0.7729, 0.2108, 0.8763], ["Ga", 0.5147, 0.6325, 0.1785], ["O", 0.3183, 0.2586, 0.4862], ["Ga", 0.861, 0.6861, 0.4807], ["Ga", 0.9166, 0.0238, 0.7851], ["Ga", 0.6622, 0.7544, 0.9266], ["O", 0.9424, 0.965, 0.6487], ["O", 0.8864, 0.5217, 0.7442], ["O", 0.5888, 0.6606, 0.0298], ["Ga", 0.5389, 0.9416, 0.8895], ["Ga", 0.6013, 0.0706, 0.3997], ["O", 0.3813, 0.8377, 0.6511], ["O", 0.5652, 0.8063, 0.812], ["O", 0.484, 0.2667, 0.7039], ["O", 0.4425, 0.995, 0.9913], ["O", 0.7313, 0.3114, 0.4201], ["O", 0.7961, 0.6886, 0.9017], ["O", 0.6329, 0.1134, 0.1184], ["O", 0.9209, 0.4373, 0.2493], ["O", 0.9007, 0.9251, 0.9152], ["Ga", 0.2707, 0.5715, 0.5633], ["Ga", 0.1782, 0.2774, 0.0766], ["O", 0.3673, 0.3589, 0.2704], ["O", 0.5215, 0.0302, 0.7534], ["Ga", 0.2924, 0.8586, 0.5148], ["O", 0.9515, 0.721, 0.6046], ["Ga", 0.2212, 0.3914, 0.3272], ["O", 0.1776, 0.8267, 0.2429], ["Ga", 0.3517, 0.304, 0.645], ["Ga", 0.025, 0.5125, 0.3318], ["Ga", 0.1395, 0.8002, 0.0829], ["Ga", 0.2609, 0.9576, 0.2769], ["O", 0.2263, 0.1662, 0.9734], ["O", 0.3178, 0.0214, 0.5602], ["O", 0.9462, 0.2094, 0.34], ["O", 0.0363, 0.6901, 0.8568], ["O", 0.0456, 0.3151, 0.0179], ["Ga", 0.9824, 0.1821, 0.9925], ["O", 0.4184, 0.5472, 0.0817], ["Si", 0.8185, 0.4487, 0.1579], ["O", 0.6573, 0.4866, 0.8513], ["Ga", 0.8057, 0.5238, 0.8861], ["Ga", 0.4984, 0.8323, 0.3203], ["O", 0.1579, 0.2605, 0.2381]]}, "run_times": ["r²SCAN and HSE06 on the channel's crystal in our DFT code (8 atoms): 40 s on 16 vCPUs (AMD EPYC).", "melt, quench and vibrations of the glass with PET-MAD, 6 runs (125 atoms): 2,671 to 3,158 s each on 4 vCPUs (AMD EPYC).", "r²SCAN relaxation of the glass in our DFT code, 6 runs (125 atoms): 157 to 601 s each on 16 vCPUs (AMD EPYC, Intel Xeon).", "levels of the glass in our DFT code, once with HSE06 and twice with dielectric-dependent PBE0, 6 runs (125 atoms): 372 to 672 s each on 16 vCPUs (AMD EPYC).", "melt and quench of the insulator on the channel with PET-MAD, 10 runs (247 atoms): 687 to 1,580 s each on 16 vCPUs (AMD EPYC, Intel Xeon).", "r²SCAN relaxation of the stack in our DFT code, 10 runs (247 atoms): 205 to 634 s each on 16 vCPUs (AMD EPYC, Intel Xeon)."]}